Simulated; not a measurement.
{"formula": "Li2BaTiS4", "space_group": "I-42m", "property": "band gap", "method": {"name": "HSE06, without phonons or spin–orbit coupling, but for the values that name the coupling", "program": "dft", "known_error": "In our tests on 150 semiconductors to which it gave 1 to 4 eV, HSE06 missed the measured gap by 0.3 eV on average, and was up to about 1 eV too narrow in ionic ones."}, "notes": ["HSE06's band edges were sought on its k-mesh, at points where the ground state's bands lie at or near their edges, and where its own levels pointed to a narrower gap. So a place that symmetry doesn't fix is usually taken from those bands, and is only rough.", "Coordinates of k are in the reciprocal axes of the conventional cell."], "structure": {"cell": {"a": 6.698, "c": 8.232}, "sites": [["Li", "4d", 0, 0.5, 0.25], ["Ba", "2a", 0, 0, 0], ["Ti", "2b", 0, 0, 0.5], ["S", "8i", 0.1941, 0.1941, 0.3387]], "relaxed_in": "r²SCAN", "starting_structure": "a calculated one from the Alexandria database"}, "values": {"band_gap_eV": 3.17, "gap_type": "indirect, but nearly direct", "valence_top_at": "zone-boundary point k = (0, 0, 1)", "conduction_bottom_at": "near k = (0.8, 0, 0)", "least_direct_gap_eV": 3.19, "least_direct_gap_at": "zone-boundary point k = (0, 0, 1)", "band_gap_with_spin_orbit_eV": 3.17}, "ground_state": {"method": "r²SCAN", "program": "dft", "energy_above_hull_meV_per_atom": 19, "band_gap_eV": 2.4, "magnetic_order": "none"}, "notes_on_the_results": {"notes": ["At their nearest, the two edges' k-points lie 0.19 Å⁻¹ apart.", "Spin–orbit coupling doesn't change the gap in r²SCAN on this structure, and so is taken not to change HSE06's."]}, "run_times": {"this_property": ["HSE06 single point with band energies (8 atoms, 75 k-points, bands at 5 k-points): 21 s on 16 vCPUs (Intel Xeon).", "r²SCAN+SOC single point with band energies (8 atoms, 75 k-points, with a search for the band edges over many further k-points): 17 s on 16 vCPUs (Intel Xeon).", "Together these used 10 vCPU-minutes.", "Of these, the runs added for a study of the band edges with spin–orbit coupling (methods run: r²SCAN+SOC) used 4.5 vCPU-minutes.", "A calculation may also rest on runs that weren't added for it."]}}